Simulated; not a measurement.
{"formula": "Tm5Sb3", "space_group": "P6_3/mcm", "property": "relaxed structure and formation energy", "method": {"name": "r²SCAN+rVV10", "program": "our DFT code", "known_error": "On compounds with a large volume per atom in our tests, it missed measured formation enthalpies by 0.06 eV per atom and volumes by 1.7% on average. Its competing phases and elements may have used any of our builds. Put on one zero, their energies agreed within 0.13 meV per atom in nine of ten, but about one magnetic run in fifty ended in another state."}, "notes": ["A learned potential took the relaxation's first steps, and DFT finished it. No distortion of lower symmetry was looked for, except any that an order of spins or orbitals brings, so the crystal may be unstable against one.", "The values with spin–orbit coupling rest on a further run, with no atom moved and the spins started along c. All the others leave it out.", "The hull is built from a list of measured and predicted phases of these elements, in the same method. Most of those were relaxed by a learned potential and then loosely by DFT, which in a few left the potential's cell as it was.", "The states at the Fermi level are averaged over about 0.1 eV.", "A label such as Tm1 counts that element's sites, in the structure's order.", "Tm is calculated as trivalent, with its 4f electrons held in the core, so their moment and levels are left out. Its PAW file is pslibrary's, regenerated with an added f projector that was set by agreement with VASP.", "Its values with spin–orbit coupling are our DFT code's without it, plus the changes that VASP finds in r²SCAN, since our DFT code can't add it with our PAW files that hold 4f electrons in the core."], "caution": "Some of these results are doubtful; see the notes after them.", "structure": {"cell": {"a": 8.779, "c": 6.148}, "sites": [["Tm", "4d", "1/3", "2/3", 0], ["Tm", "6g", 0.2468, 0, 0.25], ["Sb", "6g", 0.6117, 0, 0.25]], "relaxed_in": "r²SCAN+rVV10", "before_relaxation": {"source": "a calculated one from the Materials Project", "space_group": "P6_3/mcm", "cell": {"a": 8.821, "c": 6.206}, "sites": [["Tm", "4d", "1/3", "2/3", 0], ["Tm", "6g", 0.2469, 0, 0.25], ["Sb", "6g", 0.6118, 0, 0.25]]}}, "values": {"formation_energy_eV_per_atom": -1.029, "energy_above_hull_meV_per_atom": 0, "band_gap_eV": 0.0, "states_at_fermi_level_per_eV_per_atom": 0.67, "unenhanced_sommerfeld_coefficient_mJ_per_K2_per_mol_of_atoms": 1.59, "density_g_per_cm3": 9.79, "volume_Å3_per_atom": 25.65, "magnetic_order_without_4f_moments": "ferromagnetic", "kind_of_order_is_decided_in_this_method": false, "net_moment_without_4f_moments_μB_per_formula_unit": 0.74, "formation_energy_with_spin_orbit_eV_per_atom": -1.027, "band_gap_with_spin_orbit_eV": 0.0, "dimensions_of_bonding": 3, "is_polar": false, "nearest_neighbours_Å": {"Tm–Sb": 2.99, "Tm–Tm": 3.07}, "neighbours": {"Tm1": "8 Tm (2 at 3.07 and 6 at 3.70 Å) and 6 Sb at 3.12 Å", "Tm2": "5 Sb (2 at 2.99, 1 at 3.20 and 2 at 3.32 Å) and 10 Tm (4 at 3.70, 2 at 3.75 and 4 at 3.76 Å)", "Sb": "9 Tm at 2.99 to 3.32 Å"}, "shortest_distances_of_other_pairs_Å": {"Sb–Sb": 3.65}, "lowest_mixture_of_other_formulas": [{"formula": "Tm2Sb", "space_group": "P4/nmm", "share_of_atoms": 0.75, "formation_energy_eV_per_atom": -0.922, "structure_is_from": "Alexandria"}, {"formula": "TmSb", "space_group": "Fm-3m", "share_of_atoms": 0.25, "formation_energy_eV_per_atom": -1.313, "structure_is_from": "the Materials Project"}], "energy_above_that_mixture_meV_per_atom": -10}, "measured": ["Measured on Tm5Sb3 (Pnma): volume 26.37 Å³/atom (273 K, diffraction)."], "notes_on_the_results": {"notes": ["Its only moments lie outside the 4f shells of Tm. The real crystal's order would be set by the 4f moments, which are left out.", "The formation energy is relative to hcp Tm (with weak ferromagnetic 5d moments in r²SCAN+rVV10; another order or stacking of that metal may lie slightly lower) and rhombohedral Sb.", "Another structure of this formula, a measured one (COD 4302122) in space group Pnma, lies 3 meV per atom below the crystal, which counts as a tie, and its volume is about 2% larger.", "The relaxed crystal is itself among the listed phases, one from the Materials Project, and the Materials Project or the COD lists a sample in its space group.", "Formation energies here have false steps from one lanthanide to the next. The energy above the hull mostly cancels these steps. These calculations overstate the lanthanides' contraction.", "The magnetic order is undecided, since a rougher run with opposed spins, which are slight within the atomic spheres, ended near or below parallel spins and wasn't followed up. DFT often gives a metal weak moments, outside its 4f shells, that the real one lacks, so this one's may not be real. In the real crystal, ordered 4f spins can induce such weak moments, and set their order.", "Its states at the Fermi level have no value with spin–orbit coupling, since the ground state and the further runs with it and without it don't all have the same net moment, which may or may not be the coupling's doing."]}, "run_times": {"relaxation_and_ground_state": ["The learned potential PET-OMat, first guess at the structure, which DFT may not use (16 atoms): 8 s on 4 vCPUs (Intel Xeon).", "Our DFT code, r²SCAN+rVV10 single point, 2 runs (16 atoms): 19 s (175 k-points, light settings) and 77 s (36 k-points, spin-polarised) on 4 vCPUs (AMD EPYC).", "Our DFT code, r²SCAN+rVV10 single point, 19 runs: from 12 s (16 atoms, 175 k-points, spin-polarised, light settings) to 5.5 min (32 atoms, 144 k-points, spin-polarised, light settings) on 16 vCPUs (AMD EPYC), summing to 24 min.", "Our DFT code, r²SCAN+rVV10 relaxation (16 atoms, 150 k-points, spin-polarised, 5 steps): 24 s on 16 vCPUs (AMD EPYC).", "Our DFT code, r²SCAN+rVV10 single point with band energies (16 atoms, 288 k-points, bands at 78 k-points, spin-polarised): 49 s on 16 vCPUs (AMD EPYC)."]}}